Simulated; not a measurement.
{"material": "amorphous Zn₇₇Al₂₃ oxide", "family": "amorphous oxide semiconductors", "design": {"base": "Zn", "second": "Al", "second_percent": 23, "third": null, "third_percent": 0, "fourth": null, "fourth_percent": 0}, "nominal_atomic_percent": {"Al": 10.87, "O": 52.72, "Zn": 36.41}, "method": "The learned potential PET-MAD-S 1.6 cooled 6 melts of about 99 atoms (starting temperature 3100 to 3600 K) at 68 to 200 K/ps, with its pressure corrected to DFT's, to 45% of their starting temperature, and then to 300 K in a few ps. r²SCAN+rVV10 then relaxed each glass's atoms and volume at 0 K. Springs kept the hot anions from pairing. So fast a quench leaves more disorder than a real glass has, and the composition may really crystallise or unmix. VASP then calculated the cells in r²SCAN+rVV10 at one k-point, without spin. A cell counts as relaxed if no force is over 0.15 eV/Å. A learned potential proposes how the ions follow a strain or a field, and directions in which it slides are pinned. That can leave one cell's modulus a fifth too high. The moduli are Voigt's averages, an upper bound. Neighbours are counted within 1.32 times the cation's usual distance to its three nearest anions, and their means are over the cations. The mean bond length averages each kind of bond's median. The formation energy is from the elements' crystals and molecules, whose runs had their own cutoff and k-meshes, with no correction. The electrons' responses are plain r²SCAN's. ε∞ is from our DFT code, by perturbation theory on a 3×3×3 mesh, with the cells as VASP had relaxed them. The ions' part of κ is VASP's, with Born charges from a finite field at one k-point. The spectrum is VASP's, of independent electrons on a 3×3×3 mesh, with the empty bands raised by HSE06's shift. Tauc's line is fitted where α is 30,000 to 200,000 per cm, and no gap is given where it ends well below the cells' lowest transitions. The index is at 633 nm, from our DFT code's ε∞, with that spectrum's dispersion.", "check_against_measurements": {"summary": "Against measurements on dense films and bulk glasses of oxides and oxynitrides, this method's mean error, and its root-mean-square error in a change, were: density 1% low and 5% (45 cases); Young's modulus 18% low and 21% (29 cases); index 1% high and 3% (34 cases); dielectric constant κ 3% low and 37% (76 cases); Tauc gap 13% low and 23% (31 cases, and 1 with no value). Over amorphous materials of all sorts, they were 1% high and 2% for 50 bond lengths, and 1% high and 13% for 53 coordination numbers. No formation energy or thermal conductivity was compared. Those cases had ε∞ from VASP's finite field at one k-point, so the index and κ with our DFT code's ε∞ haven't been compared with measurements.", "properties": {"density": {"bar": "met", "least_change_taken_as_resolved": "12%"}, "Young's modulus": {"bar": "missed, with an error in a change of 21% (23% among films), against a bar of 11% and 64% for predicting no change", "least_change_taken_as_resolved": "26%"}, "refractive index": {"bar": "missed, with an error in a change of 4.1% among films, against a bar of 3.5% and 19% for predicting no change", "least_change_taken_as_resolved": "7%"}, "dielectric constant κ": {"bar": "missed, with an error in a change of 37% (45% among films), against a bar of 15% and 90% for predicting no change", "least_change_taken_as_resolved": "57%"}, "mean bond length": {"bar": "missed, with an error in a change of 2.7% among films, against a bar of 2% and 22% for predicting no change", "least_change_taken_as_resolved": "4%"}, "mean coordination number": {"bar": "missed, with an error in a change of 13% (15% among films), against a bar of 10% and 69% for predicting no change", "least_change_taken_as_resolved": "17%"}}}, "density_g_per_cm3": {"mean": 4.886, "standard_error": 0.029, "cells": 6}, "youngs_modulus_gpa": {"mean": 97.096, "standard_error": 2.054, "cells": 6}, "refractive_index": {"mean": 1.949, "standard_error": 0.008, "cells": 4}, "static_dielectric_constant": {"mean": 11.806, "standard_error": 0.506, "cells": 4}, "mean_coordination": {"mean": 4.186, "standard_error": 0.028, "cells": 6}, "mean_bond_length_angstrom": {"mean": 1.939, "standard_error": 0.002, "cells": 6}, "formation_energy_ev_per_atom": {"mean": -1.985, "standard_error": 0.008, "cells": 6}, "reuss_lower_bound_on_youngs_modulus_gpa": 88.624, "neighbours": {"Al": {"O": {"number": 4.156, "median_distance_angstrom": 1.771}}, "O": {"Al": {"number": 0.853, "median_distance_angstrom": 1.771}, "Zn": {"number": 2.904, "median_distance_angstrom": 1.988}}, "Zn": {"O": {"number": 4.194, "median_distance_angstrom": 1.988}}}, "notes_on_the_results": {"remarks": ["1 of the 6 melts showed Bragg peaks at first, and ended amorphous only when cooled again, faster.", "HSE06's highest filled and lowest empty levels at Γ, which may be a defect's, lie 3.00, 3.17, 3.03, 2.94 eV apart in the cells. It puts the six levels on each side of the gap 1.29 eV further apart, on average, than r²SCAN does.", "No Tauc gap is given, since the fitted line ends below the cells' lowest transitions.", "The cells' own indices are 1.956, 1.927, 1.947, 1.965, and those cells' mean density is 4.883 g/cm³."]}, "run_times": ["r²SCAN response to a field in our DFT code, 4 runs (95 to 104 atoms): 23 to 25 s each on one H100."]}